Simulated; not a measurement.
{"title": "Ga dissolved in RuAl", "series": ["Ga in intermetallic compounds, on a host atom's site", "Guests in RuAl, on the Al site", "Guests in RuAl, on the Ru site"], "method": "Plane-wave PAW DFT in our DFT code, in a neutral periodic cell of the ideal crystal, of fixed size, at 0 K, with no zero-point energy or spin–orbit coupling. The learned potential PET-MAD-S 1.6 proposed starting structures, and gives none of the values. r²SCAN relaxed them with quicker settings: a 2×2×2 k-mesh, a smearing of 0.2 eV, coarser grids, larger cores for a host's late metals, and plane waves that fade out around 390 eV. r²SCAN's energies are single points at those structures, on a 5×5×5 mesh (interpolated from a coarser one) with that cutoff at 450 eV and a search for lower electronic and magnetic states, and are extrapolated from a smearing of 0.1 eV to none. PBEsol, RPBE and optB86b-vdW gave single points on the coarse mesh, with spin only where r²SCAN has moments and with those structures stretched to each one's own lattice, and take r²SCAN's correction for the mesh.", "definitions": "A solution energy is that of putting one guest atom in the crystal, and is positive where that costs energy. The guest comes from orthorhombic (α) Ga. A removed host atom goes to a reservoir at either of two limits. Each is where the host meets that pure element (hexagonal close-packed Ru; face-centred cubic Al) or, if that comes first, where the other element's vacancies cost nothing. Each method has its own limits, which are named as in r²SCAN. These are outer bounds, which ignore antisites, the host's other compounds and any that the guest would form. A relaxation volume is by how much the defect would swell a free crystal, from the cell's pressure. The strain energy is roughly what that swelling would take off the solution energy, and hasn't been taken off. A route's highest saddle includes the making of any vacancy, and so is its activation energy in equilibrium, along its easiest direction. Routes and sites that aren't listed aren't compared, and may be lower.", "known_errors": "These solution energies haven't been checked against measurements. In compounds, activation energies were on average 51% off the measured ones, and 9 of 10 were too high. That misses our mark for the values. In tests, a final mesh 1.6 times as dense moved 9 solution energies by 0.03 eV on average (0.9% of their size, and 0.06 eV at most). Cells of twice the size moved 15 solution energies by 0.05 eV on average (1.4% of their size, and 0.19 eV at most). VASP in our DFT code's place moved 9 solution energies by 0.01 eV on average (0.3% of their size, and 0.03 eV at most).", "doubts": ["Some of these results are doubtful; see the notes after them."], "host": {"name": "RuAl", "structure": "CsCl type", "space_group": "Pm-3m (221)", "r²SCAN lattice constants, Å": [2.983, 2.983, 2.983], "r²SCAN bulk modulus, GPa": 220, "supercell": "108 sites, at least 12.66 Å from their images", "formation energy, eV per atom": {"r²SCAN": -0.71, "PBEsol": -0.63, "RPBE": -0.63, "optB86b-vdW": -0.63}, "r²SCAN mean Bader charges, e": {"Ru": -2.12, "Al": 2.12}, "r²SCAN chemical potentials, in eV from the pure elements'": {"Ru-rich": {"Ru": 0.0, "Al": -1.42}, "Al-rich": {"Ru": -1.42, "Al": 0.0}}}, "sites": {"on the Ru site": {"solution energy, eV": {"against pure Ru": {"r²SCAN": 0.31, "PBEsol": 0.4, "RPBE": 0.48, "optB86b-vdW": 0.45}, "Ru-rich": {"r²SCAN": 0.31, "PBEsol": 0.4, "RPBE": 0.48, "optB86b-vdW": 0.45}, "Al-rich": {"r²SCAN": -1.11, "PBEsol": -0.85, "RPBE": -0.79, "optB86b-vdW": -0.81}}, "agreement": "r²SCAN, PBEsol, RPBE and optB86b-vdW put its value against pure Ru from 0.31 to 0.48 eV, a spread of 55% of r²SCAN's value.", "in r²SCAN": {"guest's nearest atoms' distances, Å": {"Al": [2.71, 2.71, 2.71, 2.71, 2.72, 2.72, 2.72, 2.72], "Ru": [2.89, 2.89, 2.9, 2.9, 2.9, 2.9]}, "guest's Bader charge, e": -0.51, "guest's Bader volume, Å³": 16.5, "guest's moment, μB": 0.0, "relaxation volume, Å³": 2.7, "those distances in the perfect crystal, Å": {"Al": [2.58, 2.58, 2.58, 2.58, 2.58, 2.58, 2.58, 2.58], "Ru": [2.98, 2.98, 2.98, 2.98, 2.98, 2.98]}, "guest's distance from the site, Å": 0.0, "largest move of a host atom, Å": 0.13, "strain energy of the fixed cell, eV": 0.0, "atoms around the guest (x y z from it, Å)": "Al 1.57 1.57 1.56; Al 1.57 1.57 -1.57; Al -1.57 1.57 1.57; Al -1.57 1.57 -1.57; Al 1.57 -1.57 -1.57; Al 1.57 -1.57 1.57; Al -1.57 -1.57 -1.57; Al -1.57 -1.57 1.57; Ru 0.00 0.00 -2.89; Ru 0.00 0.00 2.89; Ru 2.90 0.00 0.00; Ru -2.90 0.00 0.00; Ru 0.00 2.90 0.00; Ru 0.00 -2.90 0.00"}}, "on the Al site": {"solution energy, eV": {"against pure Al": {"r²SCAN": 0.72, "PBEsol": 0.6, "RPBE": 0.73, "optB86b-vdW": 0.69}, "Ru-rich": {"r²SCAN": -0.7, "PBEsol": -0.65, "RPBE": -0.54, "optB86b-vdW": -0.56}, "Al-rich": {"r²SCAN": 0.72, "PBEsol": 0.6, "RPBE": 0.73, "optB86b-vdW": 0.69}}, "agreement": "r²SCAN, PBEsol, RPBE and optB86b-vdW put its value against pure Al from 0.60 to 0.73 eV, a spread of 18% of r²SCAN's value.", "in r²SCAN": {"guest's nearest atoms' distances, Å": {"Ru": [2.58, 2.58, 2.58, 2.58, 2.58, 2.58, 2.58, 2.58], "Al": [3.0, 3.0, 3.0, 3.0, 3.0, 3.0]}, "guest's Bader charge, e": 0.45, "guest's Bader volume, Å³": 11.0, "guest's moment, μB": 0.0, "relaxation volume, Å³": 0.4, "those distances in the perfect crystal, Å": {"Ru": [2.58, 2.58, 2.58, 2.58, 2.58, 2.58, 2.58, 2.58], "Al": [2.98, 2.98, 2.98, 2.98, 2.98, 2.98]}, "guest's distance from the site, Å": 0.0, "largest move of a host atom, Å": 0.02, "strain energy of the fixed cell, eV": 0.0, "atoms around the guest (x y z from it, Å)": "Ru 1.49 1.49 -1.49; Ru 1.49 1.49 1.49; Ru 1.49 -1.49 1.49; Ru -1.49 -1.49 1.49; Ru -1.49 1.49 -1.49; Ru 1.49 -1.49 -1.49; Ru -1.49 -1.49 -1.49; Ru -1.49 1.49 1.49; Al 0.00 0.00 -3.00; Al 0.00 0.00 3.00; Al 3.00 0.00 0.00; Al 0.00 3.00 0.00; Al -3.00 0.00 0.00; Al 0.00 -3.00 0.00"}}}, "compared": {"Ru-rich": {"lowest of these sites": {"r²SCAN": "Al site", "PBEsol": "Al site", "RPBE": "Al site", "optB86b-vdW": "Al site"}, "each route's highest saddle over the guest on its lowest site, eV": {"by Ru vacancies": {"r²SCAN": 4.94, "PBEsol": 5.08, "RPBE": 4.66, "optB86b-vdW": 4.81}, "by Al vacancies": {"r²SCAN": 5.6, "PBEsol": 5.65, "RPBE": 5.08, "optB86b-vdW": 5.34}}, "lowest of these routes": {"r²SCAN": "by Ru vacancies", "PBEsol": "by Ru vacancies", "RPBE": "by Ru vacancies", "optB86b-vdW": "by Ru vacancies"}}, "Al-rich": {"lowest of these sites": {"r²SCAN": "Ru site", "PBEsol": "Ru site", "RPBE": "Ru site", "optB86b-vdW": "Ru site"}, "each route's highest saddle over the guest on its lowest site, eV": {"by Ru vacancies": {"r²SCAN": 2.5, "PBEsol": 2.77, "RPBE": 2.36, "optB86b-vdW": 2.54}, "by Al vacancies": {"r²SCAN": 8.86, "PBEsol": 8.35, "RPBE": 7.86, "optB86b-vdW": 8.1}}, "lowest of these routes": {"r²SCAN": "by Ru vacancies", "PBEsol": "by Ru vacancies", "RPBE": "by Ru vacancies", "optB86b-vdW": "by Ru vacancies"}}}, "notes_on_the_results": {"doubts": ["The route by Ru vacancies has doubts, which its own record lists.", "The route by Al vacancies has doubts, which its own record lists."]}, "run_times": ["r²SCAN relaxation of the perfect supercell, in our DFT code (108 atoms): 33 s on 16 vCPUs (AMD EPYC).", "r²SCAN single points at the full cutoff, on the fine mesh with a search for lower electronic states, and on the coarse mesh, in our DFT code, 3 runs (108 atoms): 963 to 2,902 s each on 16 vCPUs (AMD EPYC, Intel Xeon).", "single points in PBEsol, RPBE, optB86b-vdW, in our DFT code, 3 runs (108 atoms): 70 to 275 s each on 8 vCPUs (AMD EPYC, Intel Xeon).", "relaxations of a reference crystal or molecule in each functional, in our DFT code, 8 runs (1 to 8 atoms): 5 to 183 s each on 8 vCPUs (AMD EPYC).", "a search for single sites' forms with the learned potential PET-MAD-S 1.6, which only proposes structures, 2 runs (108 atoms): 82 to 83 s each on 4 vCPUs (AMD EPYC).", "r²SCAN relaxations of one site, in our DFT code, 2 runs (108 atoms): 98 to 163 s each on 8 vCPUs (Intel Xeon)."]}